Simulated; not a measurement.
{"material": "amorphous Zr₀.₈La₀.₂O₁.₉ on monolayer WSe₂", "family": "amorphous insulators on monolayer channels", "design": {"channel": "WSe2", "host": "Zr", "guest": "La", "share": 0.2, "nitrogen": 0}, "what": "one periodic stack of amorphous Zr₀.₈La₀.₂O₁.₉ and monolayer WSe₂, with two interfaces", "formula": "La8W12Zr32H8O80Se24", "method": "A stack is periodic, with one perfect trigonal prismatic sheet of 12 formula units between the two faces of a film of the insulator. The film was melted and quenched alone by the learned potential PET-MAD, with every mass set to 25 u, and four hydrogens on each face, which extra anions balance (two H₂O in an oxide). Restraints kept it within 21 Å, the anions apart, and each hydrogen on an anion near its face. That potential, with D3's dispersion, laid the sheet on the film and set the stack's height. Then r²SCAN+rVV10 relaxed its atoms for up to about eight steps at Γ, and r²SCAN at one other k-point lined up the sheet and the film's middle by the potentials at their atoms. The insulator's edges are medians over 6 cells of the glass alone, which PET-MAD quenched and r²SCAN relaxed. They are from PBE0 with 1/ε∞ of exact exchange, in one snapshot of PET-MAD's zero-point and 300 K vibrations. The sheet is cut from the 2H crystal, as r²SCAN+rVV10 relaxes that. Its edges are the free sheet's in HSE06, each moved as spin–orbit coupling moves r²SCAN's. The code is our DFT code, but for the crystal, the spin–orbit shifts and the glass's ε∞, which are VASP's.", "check_against_measurements": {"summary": "This method failed its check, against 20 barriers for holes by photoemission on MoS₂ and WS₂ of one or more layers. A change of insulator was 1.31 eV off (root mean square), where 0.5 was allowed and predicting no change gives 1.28. The values were 1.0 eV off, and the worst, one each of TiO₂ and ZnO, 2.5 eV. Three changes of channel on silica were 0.95 eV off, against 0.57. Six conduction edges by internal photoemission were from 0.4 eV too low to 1.4 eV too high. These figures are from before hydrogen was tethered to the anions in the melt. The channel's gap, which the barrier for electrons subtracts, is unchecked, as are the density, the permittivity and the bonds.", "properties": {}}, "caveats": ["The barriers rest on the dipoles of the film's faces, which the potential and the assumed amount of hydrogen set, and the standard errors leave that out. The potential feels no long-range field, and nothing keeps a film unpolarised. So a stack's barriers are for the film's middle, between faces whose own can differ by 2 eV. An insulator that is grown on a sheet may meet it quite differently, and its screening of the sheet's gap isn't included.", "A stack has a gap if r²SCAN gives it over 0.3 eV at its one k-point. The others are averaged in, and the mean is unsound if they are the majority.", "By our own rule, a cell is partly crystallised if its cations' strongest Bragg peak is over half a perfect crystal's. Glassy ones have 0.15 to 0.4 of it, and some lie between.", "The hybrid's gaps of these glasses can miss those of real films by about 2 eV either way. Silica's is 9.9 eV against a measured 8.9 (Afanas'ev and Stesmans, 2000).", "The quick quench leaves defects in some films, such as molecules of water, or silicon with under four anions."], "this_stack": {"electron_barrier_ev": 1.894, "hole_barrier_ev": 2.052, "r2scan_gap_at_one_k_point_ev": 2.297}, "mean_of_all_stacks": {"electron_barrier_ev": 1.833, "hole_barrier_ev": 2.112, "percent_with_a_gap": 100.0}, "partly_crystallised": false, "strongest_bragg_peak_of_the_cations": 0.255, "closest_pair_across_without_hydrogen": {"atoms": "Se–O", "angstrom": 3.02}, "hydrogens_on_no_anion": 0, "oxygens_with_two_or_more_hydrogens": 0, "quench_ps": 14.4, "structure_from_learned_potential": {"lattice_angstrom": [[11.424, 0.0, 0.0], [-5.712, 9.894, 0.0], [0.0, 0.0, 26.199]], "sites_fractional": [["W", 0.1594, 0.6584, 0.0557], ["Se", 0.8262, 0.3247, 0.9925], ["Se", 0.827, 0.3248, 0.1196], ["W", 0.3269, 0.992, 0.0561], ["Se", 0.9927, 0.6583, 0.9926], ["Se", 0.9933, 0.658, 0.1196], ["W", 0.1591, 0.1572, 0.0557], ["Se", 0.8263, 0.8248, 0.9933], ["Se", 0.8265, 0.825, 0.1197], ["W", 0.3267, 0.4917, 0.0554], ["Se", 0.9928, 0.1576, 0.9924], ["Se", 0.994, 0.159, 0.1195], ["W", 0.4938, 0.825, 0.0562], ["Se", 0.1598, 0.4915, 0.9922], ["Se", 0.1596, 0.4918, 0.1185], ["W", 0.4947, 0.3248, 0.0558], ["Se", 0.1598, 0.9908, 0.9926], ["Se", 0.16, 0.9918, 0.1195], ["W", 0.6598, 0.6576, 0.0563], ["Se", 0.3269, 0.3245, 0.9924], ["Se", 0.3267, 0.324, 0.1181], ["W", 0.8267, 0.992, 0.0563], ["Se", 0.4941, 0.6586, 0.9926], ["Se", 0.4923, 0.6573, 0.1194], ["W", 0.6598, 0.1581, 0.0562], ["Se", 0.3273, 0.8253, 0.9929], ["Se", 0.3263, 0.8247, 0.1195], ["W", 0.8263, 0.4915, 0.0562], ["Se", 0.4937, 0.1577, 0.9924], ["Se", 0.4933, 0.1581, 0.1196], ["W", 0.9934, 0.8248, 0.0563], ["Se", 0.6606, 0.4921, 0.9925], ["Se", 0.6599, 0.4913, 0.1199], ["W", 0.9929, 0.3246, 0.0557], ["Se", 0.6603, 0.9914, 0.9927], ["Se", 0.6599, 0.9916, 0.1197], ["O", 0.3481, 0.7857, 0.436], ["O", 0.3488, 0.5045, 0.3841], ["Zr", 0.2378, 0.0086, 0.598], ["O", 0.1974, 0.9941, 0.3318], ["O", 0.6439, 0.0622, 0.7519], ["La", 0.6727, 0.1904, 0.3315], ["O", 0.0446, 0.9855, 0.7613], ["Zr", 0.9001, 0.6362, 0.6217], ["Zr", 0.5251, 0.4032, 0.6138], ["O", 0.0902, 0.0694, 0.5719], ["O", 0.3443, 0.9063, 0.5988], ["Zr", 0.3339, 0.1294, 0.3769], ["O", 0.7481, 0.1753, 0.4123], ["O", 0.6303, 0.3211, 0.5657], ["Zr", 0.1967, 0.6851, 0.5951], ["O", 0.3968, 0.9143, 0.2732], ["Zr", 0.4983, 0.446, 0.3631], ["O", 0.1012, 0.7893, 0.6291], ["O", 0.851, 0.7312, 0.6802], ["O", 0.2106, 0.5844, 0.6559], ["O", 0.4123, 0.7436, 0.7544], ["O", 0.6802, 0.866, 0.5775], ["O", 0.8181, 0.299, 0.6555], ["Zr", 0.7083, 0.7746, 0.6455], ["O", 0.5894, 0.2243, 0.4602], ["O", 0.539, 0.604, 0.6199], ["Zr", 0.7878, 0.373, 0.4434], ["Zr", 0.6379, 0.1946, 0.7089], ["La", 0.921, 0.5048, 0.7929], ["O", 0.1303, 0.1117, 0.4158], ["O", 0.1515, 0.7724, 0.3807], ["O", 0.0985, 0.481, 0.7496], ["O", 0.1454, 0.8895, 0.5284], ["O", 0.8217, 0.7279, 0.5767], ["O", 0.9504, 0.5671, 0.6999], ["Zr", 0.9088, 0.9663, 0.8146], ["O", 0.8831, 0.3526, 0.5074], ["O", 0.0731, 0.2773, 0.6513], ["O", 0.3284, 0.3879, 0.603], ["O", 0.3042, 0.4869, 0.7901], ["O", 0.6175, 0.6763, 0.7195], ["O", 0.586, 0.8573, 0.6681], ["La", 0.7479, 0.6965, 0.4865], ["O", 0.191, 0.6293, 0.3182], ["O", 0.2781, 0.0036, 0.4435], ["Zr", 0.0229, 0.8583, 0.365], ["O", 0.65, 0.8863, 0.4221], ["O", 0.4155, 0.3263, 0.4353], ["Zr", 0.0153, 0.4299, 0.6767], ["O", 0.9124, 0.1833, 0.5673], ["O", 0.456, 0.0278, 0.3699], ["O", 0.8443, 0.6501, 0.7775], ["Zr", 0.2644, 0.6427, 0.8055], ["O", 0.2944, 0.514, 0.4752], ["Zr", 0.1609, 0.7885, 0.4611], ["O", 0.5237, 0.4717, 0.5378], ["O", 0.6333, 0.0604, 0.5426], ["O", 0.8079, 0.4119, 0.3681], ["Zr", 0.0835, 0.4651, 0.4883], ["O", 0.9566, 0.2326, 0.7359], ["Zr", 0.5051, 0.3061, 0.5012], ["Zr", 0.1105, 0.3203, 0.7872], ["O", 0.9315, 0.8688, 0.8722], ["Zr", 0.5355, 0.923, 0.6015], ["O", 0.7092, 0.489, 0.6472], ["O", 0.886, 0.9737, 0.6419], ["O", 0.7077, 0.3756, 0.7473], ["O", 0.4633, 0.7565, 0.3498], ["O", 0.8194, 0.957, 0.7399], ["O", 0.2, 0.2503, 0.7356], ["Zr", 0.6164, 0.8786, 0.7476], ["Zr", 0.231, 0.3276, 0.4279], ["O", 0.9155, 0.9708, 0.4908], ["O", 0.1657, 0.2478, 0.5002], ["O", 0.0803, 0.4528, 0.8454], ["O", 0.2921, 0.2884, 0.35], ["O", 0.0048, 0.1561, 0.8336], ["O", 0.6868, 0.865, 0.8226], ["O", 0.8712, 0.9024, 0.3639], ["Zr", 0.7521, 0.2423, 0.5815], ["O", 0.728, 0.0181, 0.3266], ["O", 0.5401, 0.69, 0.4963], ["O", 0.6092, 0.6393, 0.3959], ["O", 0.9702, 0.39, 0.3014], ["O", 0.933, 0.6829, 0.3278], ["Zr", 0.6695, 0.8369, 0.3503], ["Zr", 0.8754, 0.9966, 0.5647], ["O", 0.4809, 0.4029, 0.6959], ["Zr", 0.4012, 0.5614, 0.551], ["La", 0.894, 0.0895, 0.4169], ["O", 0.156, 0.6591, 0.516], ["O", 0.5002, 0.537, 0.2949], ["O", 0.5218, 0.286, 0.3466], ["Zr", 0.9977, 0.0944, 0.7016], ["O", 0.0107, 0.5536, 0.4341], ["O", 0.1724, 0.4642, 0.5586], ["O", 0.3963, 0.1972, 0.6292], ["La", 0.2281, 0.4489, 0.3032], ["Zr", 0.3338, 0.8275, 0.342], ["O", 0.0584, 0.338, 0.422], ["O", 0.1303, 0.708, 0.7927], ["O", 0.3937, 0.7218, 0.5775], ["Zr", 0.3341, 0.1991, 0.7027], ["Zr", 0.1362, 0.2773, 0.581], ["O", 0.9878, 0.5262, 0.6013], ["Zr", 0.7094, 0.5546, 0.7228], ["Zr", 0.4461, 0.6733, 0.4293], ["La", 0.0687, 0.8116, 0.7278], ["O", 0.4423, 0.128, 0.7297], ["Zr", 0.1389, 0.0451, 0.4905], ["La", 0.3774, 0.5465, 0.7009], ["O", 0.251, 0.4215, 0.2238], ["O", 0.601, 0.1046, 0.6362], ["O", 0.709, 0.4847, 0.4671], ["La", 0.5374, 0.0065, 0.4574], ["Zr", 0.003, 0.5662, 0.3525], ["O", 0.3344, 0.1486, 0.5313], ["O", 0.3566, 0.7198, 0.8709], ["O", 0.1646, 0.0368, 0.6698], ["O", 0.9982, 0.8148, 0.4422], ["H", 0.9764, 0.4119, 0.2656], ["H", 0.361, 0.8757, 0.2404], ["H", 0.2696, 0.3941, 0.1919], ["H", 0.4977, 0.504, 0.261], ["H", 0.3511, 0.7651, 0.901], ["H", 0.0887, 0.44, 0.8813], ["H", 0.6326, 0.8167, 0.8509], ["H", 0.9544, 0.8865, 0.9078]]}, "structure_after_r2scan": {"lattice_angstrom": [[11.424, 0.0, 0.0], [-5.712, 9.894, 0.0], [0.0, 0.0, 26.199]], "sites_fractional": [["W", 0.141, 0.6458, 0.0449], ["Se", 0.8085, 0.3129, 0.9809], ["Se", 0.8092, 0.3131, 0.1081], ["W", 0.3089, 0.981, 0.0453], ["Se", 0.9751, 0.6464, 0.9807], ["Se", 0.9749, 0.6464, 0.1085], ["W", 0.141, 0.1462, 0.0444], ["Se", 0.8075, 0.8126, 0.9811], ["Se", 0.8088, 0.8133, 0.1087], ["W", 0.3094, 0.4803, 0.0447], ["Se", 0.9749, 0.1455, 0.9802], ["Se", 0.9756, 0.1467, 0.1085], ["W", 0.4757, 0.8126, 0.045], ["Se", 0.1426, 0.48, 0.9811], ["Se", 0.1418, 0.4792, 0.1084], ["W", 0.4759, 0.313, 0.0447], ["Se", 0.1423, 0.98, 0.9812], ["Se", 0.141, 0.9799, 0.1085], ["W", 0.6417, 0.6465, 0.0451], ["Se", 0.3088, 0.3131, 0.9808], ["Se", 0.3087, 0.3124, 0.1079], ["W", 0.8091, 0.9801, 0.0448], ["Se", 0.476, 0.6466, 0.981], ["Se", 0.4752, 0.6462, 0.1089], ["W", 0.6417, 0.1461, 0.0447], ["Se", 0.3084, 0.8143, 0.9823], ["Se", 0.3083, 0.8127, 0.1087], ["W", 0.8088, 0.4801, 0.0446], ["Se", 0.4752, 0.1462, 0.981], ["Se", 0.4761, 0.147, 0.1088], ["W", 0.9749, 0.8129, 0.0446], ["Se", 0.642, 0.4803, 0.981], ["Se", 0.6422, 0.4796, 0.1086], ["W", 0.9755, 0.3123, 0.0444], ["Se", 0.642, 0.9794, 0.981], ["Se", 0.6423, 0.9798, 0.1086], ["O", 0.3487, 0.7929, 0.4363], ["O", 0.3523, 0.5051, 0.3914], ["Zr", 0.2348, 0.009, 0.5998], ["O", 0.1871, 0.9895, 0.3353], ["O", 0.6602, 0.0756, 0.7529], ["La", 0.6463, 0.1629, 0.3324], ["O", 0.0312, 0.9718, 0.7659], ["Zr", 0.899, 0.6427, 0.6206], ["Zr", 0.532, 0.4161, 0.6173], ["O", 0.0943, 0.0793, 0.5734], ["O", 0.3447, 0.9095, 0.5968], ["Zr", 0.3229, 0.133, 0.3791], ["O", 0.7419, 0.1701, 0.4139], ["O", 0.6252, 0.3238, 0.5685], ["Zr", 0.1987, 0.6911, 0.5977], ["O", 0.4342, 0.9497, 0.2857], ["Zr", 0.5072, 0.4436, 0.3742], ["O", 0.103, 0.7941, 0.6307], ["O", 0.8519, 0.7312, 0.681], ["O", 0.2085, 0.5979, 0.6617], ["O", 0.4208, 0.7619, 0.7603], ["O", 0.6864, 0.8749, 0.5859], ["O", 0.8214, 0.2968, 0.6552], ["Zr", 0.7213, 0.801, 0.6562], ["O", 0.5896, 0.2204, 0.4667], ["O", 0.5639, 0.616, 0.6262], ["Zr", 0.7807, 0.3678, 0.4399], ["Zr", 0.6406, 0.1997, 0.7094], ["La", 0.9178, 0.4951, 0.797], ["O", 0.1324, 0.1319, 0.4185], ["O", 0.1457, 0.7634, 0.3847], ["O", 0.046, 0.4241, 0.7498], ["O", 0.1331, 0.8924, 0.5293], ["O", 0.832, 0.7198, 0.5692], ["O", 0.9539, 0.5712, 0.7016], ["Zr", 0.9319, 0.0101, 0.8195], ["O", 0.8617, 0.3583, 0.5119], ["O", 0.0675, 0.2705, 0.661], ["O", 0.3335, 0.4123, 0.6131], ["O", 0.3032, 0.5003, 0.7841], ["O", 0.619, 0.6763, 0.7276], ["O", 0.567, 0.8495, 0.6734], ["La", 0.7484, 0.6944, 0.4852], ["O", 0.1979, 0.6497, 0.3138], ["O", 0.2545, 0.9997, 0.4435], ["Zr", 0.0123, 0.8384, 0.3644], ["O", 0.6436, 0.8816, 0.4219], ["O", 0.4062, 0.3163, 0.4383], ["Zr", 0.0127, 0.4425, 0.6754], ["O", 0.9292, 0.2014, 0.5681], ["O", 0.4465, 0.0295, 0.3782], ["O", 0.8502, 0.645, 0.7792], ["Zr", 0.2782, 0.6533, 0.8111], ["O", 0.2886, 0.5266, 0.4805], ["Zr", 0.15, 0.7913, 0.4647], ["O", 0.5142, 0.4687, 0.5404], ["O", 0.6466, 0.0604, 0.5459], ["O", 0.815, 0.3989, 0.3632], ["Zr", 0.064, 0.4611, 0.4986], ["O", 0.9494, 0.1611, 0.7627], ["Zr", 0.5002, 0.3023, 0.5049], ["Zr", 0.1229, 0.3198, 0.7924], ["O", 0.9301, 0.89, 0.8758], ["Zr", 0.5353, 0.9244, 0.6058], ["O", 0.7161, 0.4853, 0.6494], ["O", 0.9053, 0.9779, 0.638], ["O", 0.7115, 0.3766, 0.749], ["O", 0.4519, 0.7442, 0.3505], ["O", 0.8027, 0.9313, 0.7238], ["O", 0.2061, 0.2431, 0.7414], ["Zr", 0.6223, 0.8882, 0.7527], ["Zr", 0.2278, 0.3386, 0.4361], ["O", 0.9211, 0.9842, 0.4907], ["O", 0.2062, 0.2697, 0.5094], ["O", 0.098, 0.4618, 0.8481], ["O", 0.3128, 0.3039, 0.3478], ["O", 0.0661, 0.1851, 0.85], ["O", 0.7125, 0.9072, 0.8267], ["O", 0.8622, 0.8836, 0.3633], ["Zr", 0.7494, 0.2469, 0.5815], ["O", 0.7237, 0.0037, 0.3288], ["O", 0.5401, 0.6985, 0.5015], ["O", 0.6066, 0.642, 0.4048], ["O", 0.029, 0.3843, 0.3207], ["O", 0.9347, 0.6665, 0.3267], ["Zr", 0.6601, 0.8159, 0.3502], ["Zr", 0.8745, 0.008, 0.564], ["O", 0.4888, 0.4069, 0.6991], ["Zr", 0.3968, 0.5622, 0.5527], ["La", 0.8895, 0.0847, 0.4104], ["O", 0.1554, 0.6646, 0.5182], ["O", 0.5527, 0.5843, 0.3086], ["O", 0.5273, 0.2852, 0.3537], ["Zr", 0.0056, 0.0838, 0.7034], ["O", 0.001, 0.538, 0.4355], ["O", 0.1684, 0.4645, 0.5651], ["O", 0.3864, 0.2063, 0.6293], ["La", 0.2824, 0.4991, 0.3034], ["Zr", 0.3327, 0.8295, 0.35], ["O", 0.0443, 0.3234, 0.4408], ["O", 0.1353, 0.6991, 0.7933], ["O", 0.3946, 0.72, 0.5846], ["Zr", 0.3402, 0.205, 0.7047], ["Zr", 0.1408, 0.2813, 0.5901], ["O", 0.9894, 0.533, 0.6004], ["Zr", 0.7125, 0.5567, 0.7242], ["Zr", 0.4458, 0.6784, 0.4347], ["La", 0.0673, 0.8052, 0.7305], ["O", 0.4466, 0.1297, 0.7305], ["Zr", 0.1436, 0.0605, 0.4939], ["La", 0.3947, 0.568, 0.6975], ["O", 0.3079, 0.4662, 0.2231], ["O", 0.5964, 0.1074, 0.6375], ["O", 0.6897, 0.4754, 0.4574], ["La", 0.5439, 0.0073, 0.4621], ["Zr", 0.0108, 0.5566, 0.3546], ["O", 0.338, 0.1374, 0.5334], ["O", 0.3831, 0.7322, 0.875], ["O", 0.1653, 0.036, 0.6744], ["O", 0.9749, 0.787, 0.4407], ["H", 0.9843, 0.3555, 0.288], ["H", 0.4149, 0.9105, 0.2521], ["H", 0.318, 0.4235, 0.1932], ["H", 0.5602, 0.5573, 0.2745], ["H", 0.3894, 0.8058, 0.8951], ["H", 0.1083, 0.4475, 0.8837], ["H", 0.6655, 0.8469, 0.8546], ["H", 0.0084, 0.888, 0.8873]]}, "definitions": "The barrier for holes is the channel's valence edge less the insulator's, and that for electrons is the insulator's conduction edge less the channel's. By our own rule, the glass's valence edge passes over one filled level for every 20 anions, which in oxides usually puts it 0.2 to 0.7 eV under the highest, and with nitrogen can put it further. Its conduction edge passes over up to as many empty levels that are spread over fewer than ten atoms.", "run_times": ["r²SCAN and HSE06 on the channel in our DFT code, 2 runs (3 to 12 atoms): 24 to 45 s each on 16 vCPUs (AMD EPYC, Intel Xeon).", "melt, quench and vibrations of the glass with PET-MAD, 6 runs (87 atoms): 1,608 to 2,473 s each on 4 vCPUs (AMD EPYC).", "r²SCAN relaxation of the glass in our DFT code, 6 runs (87 atoms): 138 to 310 s each on 16 vCPUs (AMD EPYC, Intel Xeon).", "levels of the glass in our DFT code, once with HSE06 and twice with dielectric-dependent PBE0, 6 runs (87 atoms): 218 to 367 s each on 16 vCPUs (AMD EPYC, Intel Xeon).", "melt and quench of the film with PET-MAD, 16 runs (128 atoms): 1,091 to 3,009 s each on 4 vCPUs (AMD EPYC, Intel Xeon).", "relaxation of the sheet on the film with PET-MAD and D3, 16 runs (164 atoms): 235 to 775 s each on 4 vCPUs (AMD EPYC, Intel Xeon).", "r²SCAN+rVV10 relaxation of the stack in our DFT code, 16 runs (164 atoms): 88 to 210 s each on 16 vCPUs (AMD EPYC, Intel Xeon)."]}